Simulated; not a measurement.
{"formula": "PtCu", "space_group": "R-3m", "property": "surface energy and work function", "of": {"face": "(0 1 -1 2)", "termination": "PtCu, with PtCu at 2.21 Å beneath it as cut"}, "method": {"name": "r²SCAN on a slab", "program": "dft", "known_error": "In our r²SCAN tests, work functions were 0.2 eV too low on average and up to 0.7 (37 faces of 16 crystals), and five elements' mean surface energies within 21% of measurement; compounds' are untested."}, "notes": ["The surface stress is rough: in our test on one face of a metal, it went from 0.8 to 1.9 N/m with the mesh and the thickness.", "The cut breaks 16.2 Cu–Cu (2.72 Å), 16.2 Pt–Cu (2.64 Å) and 16.2 Pt–Pt (2.72 Å) bonds per nm², for the two new faces together.", "The slab is bare and stoichiometric. A learned potential (PET-OMat) chose its cut and starting positions, from which r²SCAN relaxed it. A reconstruction may have been missed, and no other thickness was tried.", "The values leave out spin–orbit coupling."], "caution": "The crystal's structure or ground state is in some doubt; see the notes after the results.", "structure": {"cell": {"a": 2.72, "c": 12.748}, "sites": [["Pt", "3a", 0, 0, 0], ["Cu", "3b", 0, 0, 0.5]], "relaxed_in": "r²SCAN", "starting_structure": "a calculated one from the Materials Project", "slab": {"atoms": 14, "thickness_A": 15.5, "surface_cell": {"a": 2.72, "b": 4.53, "gamma": 90.0}}}, "values": {"surface_energy_J_per_m2": 1.71, "work_function_eV": 5.31, "tensile_surface_stress_averaged_over_directions_N_per_m": 3.0, "outer_atoms_move_out_from_slab_middle_A": {"Cu": -0.03, "Pt": -0.02}}, "ground_state": {"method": "r²SCAN", "program": "dft", "energy_above_hull_meV_per_atom": 0, "magnetic_order": "none"}, "notes_on_the_results": {"notes": ["The remaining notes are on the crystal's structure and ground state.", "Learned potentials relaxed some other structures of this formula and put them higher, and DFT didn't calculate them, so one may still be lower."]}, "run_times": {"this_property": ["The learned potential PET-OMat, first guess at the structure, which DFT may not use (2 atoms): 13 s on 4 vCPUs (Intel Xeon).", "The learned potential PET-OMat, screening and relaxations of candidate slabs, 3 runs (at most 112 atoms): from 23 s (1 face) to 63 s (12 faces) on 16 vCPUs (AMD EPYC), summing to 1.9 min.", "r²SCAN relaxation in a fixed cell, 3 runs (cell with vacuum): from 65 s (14 atoms, 112 k-points, 3 steps) to 4.8 min (28 atoms, 70 k-points, 5 steps) on 16 vCPUs, summing to 8.4 min.", "r²SCAN relaxation in a fixed cell (8 atoms, 196 k-points, cell with vacuum, 3 steps): 57 s on 4 vCPUs (Intel Xeon).", "r²SCAN single point, 3 runs (cell with vacuum): from 39 s to 1.7 min (both of those: 14 atoms, 240 k-points) on 16 vCPUs, summing to 3.7 min.", "r²SCAN single point, 5 runs: from 15 s (2 atoms, 6,400 k-points) to 1.9 min (4 atoms, 3,920 k-points) on 4 vCPUs, summing to 4.2 min.", "Together these used 4.1 vCPU-hours.", "These runs were for 4 cuts of its faces together."]}}